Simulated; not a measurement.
{"fragment": "CH3O", "formula": "CH3O", "covered_by": "acac*, 3 in the cell, or 1.9 a nm²", "abbreviations": {"acac": "acetylacetonate, C5H7O2"}, "face": "Ir(111)", "about": "Part of a network of reactions for the thermal atomic layer deposition of Ir on itself. The slab was cut from the crystal at rev-vdW-DF2's lattice (a = 3.859 Å), and is 11.1 Å thick, with its lowest 67% of atoms held. In rev-vdW-DF2's tests of this slab with Cl, CO and an adatom, a finer k-mesh than the energies' moved an energy of adsorption by up to 0.02 eV (1.0%), a wider cell (where the site was the same) by 0.05 eV (2.3%), and more held layers by 0.06 eV (2.9%), where the percentages are of those energies' mean size.", "method": "Plane-wave PAW DFT in our DFT code. rev-vdW-DF2 made the structures and vibrations, from starts that learned potentials proposed, and r²SCAN+rVV10, optB88-vdW and RPBE are single points on those structures. optB88-vdW is close kin to rev-vdW-DF2, so their agreement shows little. RPBE has no dispersion, so it binds large fragments too weakly, to the slab and to each other. A star marks what is adsorbed. Energies are electronic, with no zero-point energy unless they say so. PET-MAD ran with D3 dispersion. The slab is Ir150, with its lowest 100 atoms held, in a cell of 1.61 nm² by 30 Å, with a dipole correction. Its k-mesh is 2×2 shifted for structures and 3×3 shifted for energies, which are extrapolated from a Gaussian smearing of 0.2 eV. Each energy had a search for lower electronic states. rev-vdW-DF2's also tested for a magnet, and the other methods have spin only where it found one. In a bond or a structure the slab's atoms are marked (s) and the layer's (l), and z is from the slab's highest atom under the layer alone. Atoms count as bonded within 1.22 times the sum of their covalent radii plus 0.1 Å, and hollows of different stacking aren't told apart. Wavenumbers are with the slab held still, so by the reduced mass the stretch of a bond to one of its atoms is too low, by up to about half where that atom is much the lighter. The layer is held still too, so the stretch of a heavy atom's bond to one of its light atoms can be several times too low. The layer's copies are spectators, and whatever the equation names is added to them. Every structure has that same count, which stay whole on the slab but are arranged anew, and its energy is taken against the layer alone, as its own search arranged it, which needn't be the lowest way. What is added can squeeze the spectators into the rest of a small cell, which can cost more than on a wide face at this coverage. Only a metal atom that is added, bare or in a complex, may bond to spectators, and not if one of its ligands is their like. Any other bond to one counts as another species, and so as another step. Whether such a layer would form, or last at a process's temperature, isn't tested here.", "the_layer_alone_in_rev-vdW-DF2": {"copies_by_their_bonds": {"C to 1 Ir (×2); O to 1 Ir (×2)": 3}}, "known_errors": ["Against 9 binding energies of H, O and small molecules on Ru, Rh and Ir, derived from measurements, the mean absolute error was 0.33 eV (29% of the mean size) in rev-vdW-DF2, 0.49 (43%) in r²SCAN+rVV10, 0.33 (29%) in optB88-vdW and 0.29 (25%) in RPBE. In rev-vdW-DF2, all of them were too strong. RPBE's error is mostly that of NH₃ and two alkanes, which it binds too weakly or not at all. In rev-vdW-DF2, 7 differences between them of over 0.2 eV (0.61 on average) were 25% off, and 100% had the right sign. So rev-vdW-DF2 missed our pass mark (0.2 eV and 25%, with differences under 50% off and 85% right in sign). Trends between faces are barely tested. No measured case had a halogen, a precursor or a large ligand, or was on Mo or a compound.", "That check is of clean faces. Among spectators only two values were checked, water's binding among O on Ru and CO's barrier to burning among O on Rh (with 0.44 of a layer, against the measured 0.5), and the mean absolute error was 0.18 eV (20% of the mean size) in rev-vdW-DF2, 0.33 (37%) in r²SCAN+rVV10, 0.18 (21%) in optB88-vdW and 0.27 (30%) in RPBE. These are too few for a pass.", "A lower arrangement may exist. A fragment that is no step's reactant has seldom had such a start.", "Of 161 random states and tops on covered faces, a search twice as long from another seed found one lower by over 0.1 eV for 29 (18%), by 1.12 eV at most, and only a higher one for 25. It found one for 1 of the 2 that had none.", "In 14 random cases with no spin in the narrower cells, VASP's r²SCAN+rVV10 gave the saddles' heights over their two ends within 0.008 eV of this program's on average (1.0% of their mean size), and 0.04 eV at worst."], "search": "The learned potential PET-MAD relaxed 73 starts, and then 32 changes to the lowest. Some were set aside, as a spectator broke up (9 starts); it broke up (3 starts); it bonded to a spectator (1 start). Another learned potential relaxed the lowest again. DFT relaxed 4 of the proposed structures.", "reaction": "CH4(g) + H2O(g) → CH3O* + 1.5 H2(g)", "its_energy_eV": {"covered": {"rev-vdW-DF2": 0.97, "r²SCAN+rVV10": 0.97, "optB88-vdW": 0.86, "RPBE": 1.93, "range": "1.07 eV, 90% of their mean size (0.11 eV without RPBE)", "signs": "agree"}, "clean": {"rev-vdW-DF2": 1.13, "r²SCAN+rVV10": 1.09, "optB88-vdW": 1.07, "RPBE": 1.99}}, "rise_from_the_clean_face_eV": {"rev-vdW-DF2": -0.16, "r²SCAN+rVV10": -0.12, "optB88-vdW": -0.21, "RPBE": -0.06, "range": "0.15 eV, 109% of their mean size (0.09 eV without RPBE)", "signs": "agree"}, "in_rev-vdW-DF2": {"bonded": "O to 1 Ir", "bonded_on_the_clean_face": "O to 3 Ir", "bonds_to_the_slab_Å": {"O5–Ir(s)": [2.0]}, "own_bonds_Å": {"C1–H2": 1.11, "C1–H3": 1.11, "C1–H4": 1.11, "C1–O5": 1.4}, "bader_charge_e": -0.43, "bader_charges_e": {"C1": 0.51, "H2": -0.0, "H3": 0.01, "H4": -0.01, "O5": -0.95}, "work_function_eV": {"the_layer_alone": 4.07, "with_it": 4.06}, "wavenumbers_cm-1": "92 116 175 247 277 444 1013 1089 1113 1386 1388 1391 2783 2815 2909", "to_the_nearest_spectators_Å": ["O5–H(l) 2.23", "O5–H(l) 2.62", "H2–H(l) 2.63"], "structure_Å": "C1 0.00 0.00 2.74; H2 -0.82 0.73 2.56; H3 0.95 0.51 2.46; H4 0.04 -0.26 3.81; O5 -0.20 -1.18 2.01; Ir(s) -0.18 -1.11 0.01; H(l) 1.12 -2.90 2.54; H(l) -2.14 -1.75 3.67; H(l) -3.09 2.00 2.92"}, "notes": ["Some of the clean face's values are from a cell of another width."], "run_times": ["a search for a fragment's layers with the learned potential PET-MAD (276 atoms): 7,503 s on 16 vCPUs (AMD EPYC).", "anneals by molecular dynamics, and relaxations with a learned potential, and not DFT (192 atoms): 112 s on one shared H100.", "relaxations with a learned potential, and not DFT, 2 runs (192 to 197 atoms): 2 to 3 s each on one shared H100.", "rev-vdW-DF2 relaxation of a slab in our DFT code, 8 runs (192 to 197 atoms): 441 to 1,084 s each on 16 vCPUs (AMD EPYC, Intel Xeon).", "a run of our DFT code that needed more memory, 3 runs (192 to 197 atoms): 279 to 641 s each on 16 vCPUs (AMD EPYC, Intel Xeon).", "rev-vdW-DF2 single point on a slab in our DFT code, with a search for lower electronic states, 3 runs (192 to 197 atoms): 755 to 971 s each on 32 vCPUs (AMD EPYC).", "a search for a fragment's poses with the learned potential PET-MAD (155 atoms): 706 s on 16 vCPUs (Intel Xeon).", "a search for a fragment's poses among spectators with the learned potential PET-MAD (197 atoms): 853 s on 16 vCPUs (AMD EPYC).", "r²SCAN+rVV10 single point on a slab in our DFT code, with a search for lower electronic states, 2 runs (192 to 197 atoms): 811 to 957 s each on 16 vCPUs (AMD EPYC).", "optB88-vdW single point on a slab in our DFT code, with a search for lower electronic states, 2 runs (192 to 197 atoms): 366 to 813 s each on 16 vCPUs (AMD EPYC).", "RPBE single point on a slab in our DFT code, with a search for lower electronic states, 2 runs (192 to 197 atoms): 283 to 391 s each on 16 vCPUs (AMD EPYC, Intel Xeon).", "rev-vdW-DF2 single point on a slab in our DFT code, with a search for lower electronic states (192 atoms): 160 s on 16 vCPUs (AMD EPYC).", "rev-vdW-DF2 force constants of an adsorbate by finite differences in our DFT code (197 atoms): 4,613 s on 16 vCPUs (Intel Xeon)."]}